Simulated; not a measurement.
{"property": "core-level binding energies and their shifts (XPS)", "surface": "dried amorphous SiO₂, with strained, exposed Si and 1.4 free OH per nm²", "species": "PH3 (phosphine), adsorbed whole. Its P is bonded to 1 Si of the surface.", "structure_from": "r²SCAN+rVV10 in our DFT code relaxed it, after a search with a learned potential. It's the lowest structure found in which the adsorbate stays whole, and its reactions, which may lead lower, weren't searched for.", "series": ["Core levels after adsorption of the hydrides of Si, P, S and Cl on dried amorphous SiO₂, with strained, exposed Si and 1.4 free OH per nm², changing the element", "Core levels after adsorption of the hydrides of group 15 on dried amorphous SiO₂, with strained, exposed Si and 1.4 free OH per nm², changing the element", "Core levels after adsorption of PH3 on amorphous SiO₂, changing how the surface is ended"], "slab": "The slab was cut from a glass that the learned potential PET-MAD-S 1.6 quenched from the melt, and that r²SCAN+rVV10 relaxed to zero stress. Its lower part is held, and the cut bonds there are capped with H or OH. That potential chose which silanols to condense, and annealed the top, and r²SCAN+rVV10 then chose among several forms. Here its cell has 58 O, 29 Si, 11 H and P in all, on 1.45 nm², which makes 0.69 of the added species per nm². This is one patch of 1.5 nm² of one glass, whose sites differ from each other and from other patches'. It has strained small rings, and hollows about 5 Å deep. Its two silanols are a vicinal pair, with no hydrogen bond. One top Si is strongly flattened, and may be unusually reactive. The clean face is metastable, as a rearranged form of a slab of 95 atoms lies about 2.4 eV lower in r²SCAN+rVV10.", "definition": "A binding energy is the energy that takes one electron out of that atom's core shell, with the other electrons relaxed and the nuclei held, as in the main line of an X-ray photoelectron spectrum (XPS). It counts from the clean face's vacuum level, with the substrate's own lines held where they are on the clean face, as spectra are aligned in practice. A measured spectrum counts from the sample's Fermi level, and so lies several eV lower, so it's the distances between the lines here, the substrate's included, that compare with one. A shift is this line less the other, so that a positive one is a higher binding energy. Its initial-state part is the change in the depth of the shell's Kohn–Sham level without a hole, and its final-state part is the rest, which is negative where the hole is better screened. Satellites, multiplets and vibrations are left out.", "method": "Plane-wave PAW DFT in VASP 6.6.1, in r²SCAN, HSE06 and PBEsol, all on that one structure, with a cutoff of 450 eV, real-space projectors, Gaussian smearing of 0.05 eV, the Γ point, and the Coulomb kernel cut off across the vacuum. The PAW files are O, Si_GW, H and P_GW. Each energy is the difference of two self-consistent total energies, with and without the hole (ΔSCF). The hole is spherical and has no spin, and the rest of the core is frozen. The runs have no spin. The electron leaves the slab. Our own classical correction turns the thin slab, with a hole in every cell, into a thick solid with one hole. It treats the hole as a charge in a layered dielectric (after Komsa and Pasquarello, Phys. Rev. Lett. 110, 095505, 2013), whose permittivity is the slab's own answer to a field in r²SCAN. With a hole the bands' fillings are held, with few or no empty bands, so VASP's warnings of too few bands and of their order are expected. The energy is minimised until a step gains under 3 meV, or for at most 16 steps (twice, if those still gain over 30), in PBEsol from the ground state's orbitals, and then in each other functional from the last one's. That aims at the state which grows out of the ground state, though where the hole pulls an empty level down, electrons can drift into it. Charges are Bader's, from critic2, and count the hole's own. They're only a rough guide to a shift, since a hole makes its atom's basin swell, and the border between two atoms of one element moves easily. So a species' gain of Bader electrons overstates what the hole draws from the slab, most of all where its atom is bonded to the surface. A bond here is a distance within about 0.4 Å of the sum of two covalent radii.", "scale": "The calculation gives only differences, so each functional is made to match one measured line of each element, which no shift depends on: P 2p3/2 at 137.04 eV in PH3 gas (our estimate from the 136.87 eV of Perry et al., 1974, on a later calibration); Si 2p3/2 at 107.1 eV in SiH4 gas (our estimate from the 107.3 eV that Ozaki et al., 2016 give for Si 2p, which we take for the doublet's centre); O 1s at 539.9 eV in H2O gas (as given by Ozaki et al., 2016).", "known_errors": "Our lab check was on OH, water and small molecules on oxides, half of them on TiO₂. r²SCAN missed 14 measured shifts between two lines of one element in one sample by 0.30 eV on average, or 11% of their mean size (HSE06 by 0.31 eV and PBEsol by 0.29 eV), and by 1.1 at most, and had the right sign in 14 of the 14 of 0.2 eV or more. It missed 4 distances between lines of unlike elements by 0.34 eV on average, or 0.16% (HSE06 by 0.26 eV and PBEsol by 0.53 eV), and by 0.5 at most. That met our own marks. It had no case like this one, with such a species on this sort of substrate, so these values' errors may be larger. On the molecules by which we chose the PAW files, r²SCAN's shifts differed on average from those of all-electron PySCF, whose whole core relaxes, by 0.25 eV for P (7%; 6 molecules; 0.10 eV in the final-state part alone), 0.18 eV for Si (7%; 6 molecules; 0.11 eV in the final-state part alone) and 0.03 eV for O (2%; 8 molecules; 0.05 eV in the final-state part alone). In tests on a few insulators and semiconductors, a line moved by 0.03 eV on average and 0.16 at most with the holes twice as far apart, at the same coverage (21 holes, in PBEsol); by 0.03 eV on average and 0.10 at most with a thicker slab (9 holes, in PBEsol); by 0.01 eV on average and 0.08 at most with a finer k-mesh (15 holes, in PBEsol); by 0.03 eV on average and 0.13 at most with a cutoff of 600 eV and exact projectors (9 holes, in r²SCAN). Between our thin slabs of one compound, the distance of the substrate's own lines from each other varies by up to about 0.4 eV (0.7 in SrTiO₃). No shift of a surface species from a free molecule was checked against measurements, and such a one also has the error of the face's vacuum level. The lines are for this coverage, and include the field of the species in the other cells. In three PBEsol tests outside metals, a quarter of the coverage moved a line by 0.14 to 0.37 eV, or 14 to 27% of the species' change to the vacuum level. A line also depends on its structure: bonds 0.02 Å shorter moved one molecule's Hf 4f by 0.22 eV.", "substrate": {"about": "Its own lines are of a hole on one atom near the clean slab's middle, which is only 5 Å under its outermost atoms, moved by their initial-state shifts to the mean of that element's atoms there.", "binding_energy_eV": {"Si 2p3/2": {"r²SCAN": 108.81, "HSE06": 108.85, "PBEsol": 108.57}, "O 1s": {"r²SCAN": 538.17, "HSE06": 538.16, "PBEsol": 538.18}}, "standard_deviation_of_those_atoms'_levels_in_r²SCAN_eV": {"Si": 0.18, "O": 0.16}, "electronic_permittivity_in_the_slab's_middle_in_r²SCAN": 2.3, "change_of_the_vacuum_level_from_the_clean_face's_in_r²SCAN_eV": -0.91}, "lines": [{"line": "P 2p3/2", "atom": "P1", "which_is": "P in PH3, bonded to 3 H, and to Si of the surface", "atoms_like_it_with_itself": 1, "bond_lengths_ang": {"H": [1.4, 1.4, 1.41], "surface Si": [2.36]}, "height_over_the_clean_face's_outermost_heavy_atom_ang": 0.6, "binding_energy_eV": {"r²SCAN": 138.56, "HSE06": 138.63, "PBEsol": 138.42}, "shifts": [{"from": "free PH3's P bonded to 3 H", "eV": {"r²SCAN": 1.52, "HSE06": 1.59, "PBEsol": 1.38}, "initial-state_part_in_r²SCAN_eV": 2.71, "final-state_part_in_r²SCAN_eV": -1.19}], "in_r²SCAN": {"bader_charge_without_and_with_the_hole_e": [1.45, 0.17], "species'_gain_of_bader_electrons_with_the_hole": 0.22, "correction_for_the_hole's_images_already_included_eV": 2.34}}, {"line": "Si 2p3/2", "atom": "Si2", "which_is": "surface Si bonded to 4 O, and to P of the species", "atoms_like_it_with_itself": 1, "bond_lengths_ang": {"O": [1.68, 1.72, 1.72, 1.75], "species P": [2.36]}, "height_over_the_clean_face's_outermost_heavy_atom_ang": -1.5, "binding_energy_eV": {"r²SCAN": 109.27, "HSE06": 109.36, "PBEsol": 109.03}, "shifts": [{"from": "the substrate's own line", "eV": {"r²SCAN": 0.45, "HSE06": 0.51, "PBEsol": 0.46}, "initial-state_part_in_r²SCAN_eV": 0.85, "final-state_part_in_r²SCAN_eV": -0.4}], "in_r²SCAN": {"bader_charge_without_and_with_the_hole_e": [3.15, 2.98], "correction_for_the_hole's_images_already_included_eV": 2.18}}], "agreement_of_the_functionals": {"shifts_whose_sign_they_agree_on": 2, "shifts_whose_sign_they_disagree_on": 0, "their_mean_span": "0.13 eV, or 13% of the shifts' mean size"}, "clean_face's_top_atoms'_binding_energies_in_r²SCAN_eV": ["Si bonded to 4 O, 1.1 Å deep: 109.34"], "structure": {"about": "In Å, with z along the outward normal. The atoms with lines are numbered, and the rest of the species and the slab's nearest atoms follow.", "cell_ang": [[12.048, 0.0, 0.0], [-0.184, 12.041, 0.0], [0.0, 0.0, 22.0]], "atoms": ["P1 0.00 0.00 0.00", "Si2 -0.98 0.47 -2.10", "H 1.40 0.12 0.00", "H -0.33 0.67 1.19", "H -0.16 -1.35 0.36", "O 0.02 1.45 -3.03", "O -1.66 1.91 -1.46", "O -2.47 -0.37 -1.98", "O 0.03 -0.91 -2.51", "O -2.28 0.94 -4.49", "Si -2.99 2.72 -1.84", "Si 0.12 2.19 -4.45", "Si -4.08 0.02 -2.16", "Si 1.18 -1.38 -3.56", "O -2.11 -1.68 -4.38", "O -4.19 1.57 -1.58", "Si -3.07 -0.45 -4.77"]}, "run_times": ["the ground state of a slab in VASP, in PBEsol and then r²SCAN and then HSE06, with its answer to a field (99 atoms): 593 s on 16 vCPUs (AMD EPYC).", "a core hole of a slab in VASP, in PBEsol and then r²SCAN and then HSE06, 2 runs (99 atoms): 606 to 739 s each on 16 vCPUs (AMD EPYC)."]}